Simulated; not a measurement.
{"series": "A free film of a compound in the phase non-polar orthorhombic (Pbcn) with (111) faces, 5 layers of cations thick, at its crystal's own lattice, with 4 × (H2O taken up) on each face of the cell", "what_changes": "the compound", "about": "These values are gathered from the members' own records, and the series may have further members that aren't given here. A pair of members is compared in the methods that have both. The methods disagree on it if two put it in opposite orders, each by more than any stated margin, and it's otherwise too close to tell if one is within that margin. Signs are counted likewise. A percentage is null where the mean size is within the margin. Agreement between methods doesn't show that they're right.", "quantities": [{"quantity": "the mean surface energy of its two faces, against free H2O at 0 K, in J/m²", "methods_and_checks": ["Single points, in VASP unless another code is named, on r²SCAN+rVV10 structures that the learned potential PET-MAD searched, at 0 K with static nuclei. One-shot HSE06 is HSE06's energy and levels on r²SCAN+rVV10's orbitals, without self-consistency. r²SCAN+rVV10's adsorption energies of water, with no vibrations, against 10 heats measured on oxides' powders: 39% off on average (our mark is 25%), and 10 are too large in size; the changes between them are 59% off (mark 50%), and 26 of 33 go the right way. This missed our marks. r²SCAN+rVV10's adsorption energies of water and ammonia, with no vibrations, against 6 from thermal desorption off single faces of TiO2 and MgO: 24% off on average (our mark is 25%), and 5 are too large in size; the changes between them are 40% off (mark 50%), and 6 of 6 go the right way. This met our marks. r²SCAN+rVV10's surface energies with water, against 7 measured on powders: 62% off on average (our mark is 25%), and 0 are too large in size; the changes between them are 92% off (mark 50%), and 13 of 17 go the right way. This missed our marks. A search with twice the effort, from another seed, found a lower form, by over 0.02 J/m², in 3 of 34 films with an ending or moved ions that keep their phase. The largest gain was 0.09 J/m², or 8% of their mean surface energy. The records give the forms so found, but a film with no such start may have missed as much."], "members": [{"member": "HfO2", "note": "The bare film that its change counts from is only metastable, 0.27 J/m² over one that has left the phase, in r²SCAN+rVV10. Some of its molecules are on no cation, and its levels depend on how those are turned, so they aren't compared.", "r²SCAN+rVV10": -0.304, "r²SCAN": -0.336, "PBEsol": -0.418, "LDA": -0.717, "one-shot HSE06": -0.238}, {"member": "ZrO2", "note": "A film that we count as having left this phase is 0.17 J/m² lower in r²SCAN+rVV10. ZrO2's free Pbcn crystal isn't quite a minimum in r²SCAN+rVV10. Any faces with which it leaves its phase are passed over, so its faces needn't be those that it has at other thicknesses. The bare film that its change counts from is only metastable, 0.29 J/m² over one that has left the phase, in r²SCAN+rVV10. Some of its molecules are on no cation, and its levels depend on how those are turned, so they aren't compared.", "r²SCAN+rVV10": -0.301, "r²SCAN": -0.334, "PBEsol": -0.38, "LDA": -0.645, "one-shot HSE06": -0.241}, {"member": "Hf0.5Zr0.5O2", "note": "A film that we count as having left this phase is 0.14 J/m² lower in r²SCAN+rVV10. Any faces with which it leaves its phase are passed over, so its faces needn't be those that it has at other thicknesses. The bare film that its change counts from is only metastable, 0.29 J/m² over one that has left the phase, in r²SCAN+rVV10. Some of its molecules are on no cation, and its levels depend on how those are turned, so they aren't compared.", "r²SCAN+rVV10": -0.3, "r²SCAN": -0.33, "PBEsol": -0.404, "LDA": -0.691, "one-shot HSE06": -0.233}], "agreement": {"margin": 0.02, "all methods": {"on_each_member's_sign": {"agree": 3, "disagree": 0}, "on_each_pair's_order": {"agree": 0, "disagree": 0, "too_close_to_tell": 3}}, "r²SCAN against r²SCAN+rVV10": {"on_each_member's_sign": {"agree": 3, "disagree": 0}, "on_each_pair's_order": {"agree": 0, "disagree": 0, "too_close_to_tell": 3}, "mean_difference": -0.0317, "mean_absolute_difference_as_percent_of_the_mean_size": 10.5, "mean_absolute_difference_in_changes_between_members_as_percent_of_their_mean_size": null}, "PBEsol against r²SCAN+rVV10": {"on_each_member's_sign": {"agree": 3, "disagree": 0}, "on_each_pair's_order": {"agree": 0, "disagree": 0, "too_close_to_tell": 3}, "mean_difference": -0.099, "mean_absolute_difference_as_percent_of_the_mean_size": 32.8, "mean_absolute_difference_in_changes_between_members_as_percent_of_their_mean_size": null}, "LDA against r²SCAN+rVV10": {"on_each_member's_sign": {"agree": 3, "disagree": 0}, "on_each_pair's_order": {"agree": 0, "disagree": 0, "too_close_to_tell": 3}, "mean_difference": -0.383, "mean_absolute_difference_as_percent_of_the_mean_size": 126.9, "mean_absolute_difference_in_changes_between_members_as_percent_of_their_mean_size": null}, "one-shot HSE06 against r²SCAN+rVV10": {"on_each_member's_sign": {"agree": 3, "disagree": 0}, "on_each_pair's_order": {"agree": 0, "disagree": 0, "too_close_to_tell": 3}, "mean_difference": 0.0643, "mean_absolute_difference_as_percent_of_the_mean_size": 21.3, "mean_absolute_difference_in_changes_between_members_as_percent_of_their_mean_size": null}}}, {"quantity": "the film's energy over the compound's usual crystal, against free H2O at 0 K, in meV per cation", "methods_and_checks": ["Single points, in VASP unless another code is named, on r²SCAN+rVV10 structures that the learned potential PET-MAD searched, at 0 K with static nuclei. One-shot HSE06 is HSE06's energy and levels on r²SCAN+rVV10's orbitals, without self-consistency. r²SCAN+rVV10's adsorption energies of water, with no vibrations, against 10 heats measured on oxides' powders: 39% off on average (our mark is 25%), and 10 are too large in size; the changes between them are 59% off (mark 50%), and 26 of 33 go the right way. This missed our marks. r²SCAN+rVV10's adsorption energies of water and ammonia, with no vibrations, against 6 from thermal desorption off single faces of TiO2 and MgO: 24% off on average (our mark is 25%), and 5 are too large in size; the changes between them are 40% off (mark 50%), and 6 of 6 go the right way. This met our marks. r²SCAN+rVV10's surface energies with water, against 7 measured on powders: 62% off on average (our mark is 25%), and 0 are too large in size; the changes between them are 92% off (mark 50%), and 13 of 17 go the right way. This missed our marks. A search with twice the effort, from another seed, found a lower form, by over 0.02 J/m², in 3 of 34 films with an ending or moved ions that keep their phase. The largest gain was 0.09 J/m², or 8% of their mean surface energy. The records give the forms so found, but a film with no such start may have missed as much."], "members": [{"member": "HfO2", "note": "The bare film that its change counts from is only metastable, 0.27 J/m² over one that has left the phase, in r²SCAN+rVV10. Some of its molecules are on no cation, and its levels depend on how those are turned, so they aren't compared.", "r²SCAN+rVV10": 29.0, "r²SCAN": -8.2, "PBEsol": 7.6, "LDA": -30.4, "one-shot HSE06": -6.0}, {"member": "ZrO2", "note": "A film that we count as having left this phase is 0.17 J/m² lower in r²SCAN+rVV10. ZrO2's free Pbcn crystal isn't quite a minimum in r²SCAN+rVV10. Any faces with which it leaves its phase are passed over, so its faces needn't be those that it has at other thicknesses. The bare film that its change counts from is only metastable, 0.29 J/m² over one that has left the phase, in r²SCAN+rVV10. Some of its molecules are on no cation, and its levels depend on how those are turned, so they aren't compared.", "r²SCAN+rVV10": 52.0, "r²SCAN": 25.4, "PBEsol": 45.1, "LDA": 4.1, "one-shot HSE06": 36.1}, {"member": "Hf0.5Zr0.5O2", "note": "A film that we count as having left this phase is 0.14 J/m² lower in r²SCAN+rVV10. Any faces with which it leaves its phase are passed over, so its faces needn't be those that it has at other thicknesses. The bare film that its change counts from is only metastable, 0.29 J/m² over one that has left the phase, in r²SCAN+rVV10. Some of its molecules are on no cation, and its levels depend on how those are turned, so they aren't compared.", "r²SCAN+rVV10": 41.4, "r²SCAN": 7.7, "PBEsol": 24.4, "LDA": -14.2, "one-shot HSE06": 11.8}], "agreement": {"margin": 3.0, "all methods": {"on_each_member's_sign": {"agree": 1, "disagree": 2}, "on_each_pair's_order": {"agree": 3, "disagree": 0}}, "r²SCAN against r²SCAN+rVV10": {"on_each_member's_sign": {"agree": 2, "disagree": 1}, "on_each_pair's_order": {"agree": 3, "disagree": 0}, "mean_difference": -32.5, "mean_absolute_difference_as_percent_of_the_mean_size": 79.7, "mean_absolute_difference_in_changes_between_members_as_percent_of_their_mean_size": 46.1}, "PBEsol against r²SCAN+rVV10": {"on_each_member's_sign": {"agree": 3, "disagree": 0}, "on_each_pair's_order": {"agree": 3, "disagree": 0}, "mean_difference": -15.1, "mean_absolute_difference_as_percent_of_the_mean_size": 37.0, "mean_absolute_difference_in_changes_between_members_as_percent_of_their_mean_size": 63.0}, "LDA against r²SCAN+rVV10": {"on_each_member's_sign": {"agree": 1, "disagree": 2}, "on_each_pair's_order": {"agree": 3, "disagree": 0}, "mean_difference": -54.3, "mean_absolute_difference_as_percent_of_the_mean_size": 133.1, "mean_absolute_difference_in_changes_between_members_as_percent_of_their_mean_size": 50.0}, "one-shot HSE06 against r²SCAN+rVV10": {"on_each_member's_sign": {"agree": 2, "disagree": 1}, "on_each_pair's_order": {"agree": 3, "disagree": 0}, "mean_difference": -26.8, "mean_absolute_difference_as_percent_of_the_mean_size": 65.8, "mean_absolute_difference_in_changes_between_members_as_percent_of_their_mean_size": 83.0}}}, {"quantity": "the energy of the change from the bare film, against free H2O at 0 K, in eV for each (H2O taken up)", "methods_and_checks": ["Single points, in VASP unless another code is named, on r²SCAN+rVV10 structures that the learned potential PET-MAD searched, at 0 K with static nuclei. One-shot HSE06 is HSE06's energy and levels on r²SCAN+rVV10's orbitals, without self-consistency. r²SCAN+rVV10's adsorption energies of water, with no vibrations, against 10 heats measured on oxides' powders: 39% off on average (our mark is 25%), and 10 are too large in size; the changes between them are 59% off (mark 50%), and 26 of 33 go the right way. This missed our marks. r²SCAN+rVV10's adsorption energies of water and ammonia, with no vibrations, against 6 from thermal desorption off single faces of TiO2 and MgO: 24% off on average (our mark is 25%), and 5 are too large in size; the changes between them are 40% off (mark 50%), and 6 of 6 go the right way. This met our marks. r²SCAN+rVV10's surface energies with water, against 7 measured on powders: 62% off on average (our mark is 25%), and 0 are too large in size; the changes between them are 92% off (mark 50%), and 13 of 17 go the right way. This missed our marks. A search with twice the effort, from another seed, found a lower form, by over 0.02 J/m², in 3 of 34 films with an ending or moved ions that keep their phase. The largest gain was 0.09 J/m², or 8% of their mean surface energy. The records give the forms so found, but a film with no such start may have missed as much."], "members": [{"member": "HfO2", "note": "The bare film that its change counts from is only metastable, 0.27 J/m² over one that has left the phase, in r²SCAN+rVV10. Some of its molecules are on no cation, and its levels depend on how those are turned, so they aren't compared.", "r²SCAN+rVV10": -1.51, "r²SCAN": -1.369, "PBEsol": -1.343, "LDA": -1.718, "one-shot HSE06": -1.196}, {"member": "ZrO2", "note": "A film that we count as having left this phase is 0.17 J/m² lower in r²SCAN+rVV10. ZrO2's free Pbcn crystal isn't quite a minimum in r²SCAN+rVV10. Any faces with which it leaves its phase are passed over, so its faces needn't be those that it has at other thicknesses. The bare film that its change counts from is only metastable, 0.29 J/m² over one that has left the phase, in r²SCAN+rVV10. Some of its molecules are on no cation, and its levels depend on how those are turned, so they aren't compared.", "r²SCAN+rVV10": -1.38, "r²SCAN": -1.246, "PBEsol": -1.219, "LDA": -1.579, "one-shot HSE06": -1.098}, {"member": "Hf0.5Zr0.5O2", "note": "A film that we count as having left this phase is 0.14 J/m² lower in r²SCAN+rVV10. Any faces with which it leaves its phase are passed over, so its faces needn't be those that it has at other thicknesses. The bare film that its change counts from is only metastable, 0.29 J/m² over one that has left the phase, in r²SCAN+rVV10. Some of its molecules are on no cation, and its levels depend on how those are turned, so they aren't compared.", "r²SCAN+rVV10": -1.444, "r²SCAN": -1.307, "PBEsol": -1.286, "LDA": -1.656, "one-shot HSE06": -1.148}], "agreement": {"margin": 0.03, "all methods": {"on_each_member's_sign": {"agree": 3, "disagree": 0}, "on_each_pair's_order": {"agree": 3, "disagree": 0}}, "r²SCAN against r²SCAN+rVV10": {"on_each_member's_sign": {"agree": 3, "disagree": 0}, "on_each_pair's_order": {"agree": 3, "disagree": 0}, "mean_difference": 0.137, "mean_absolute_difference_as_percent_of_the_mean_size": 9.5, "mean_absolute_difference_in_changes_between_members_as_percent_of_their_mean_size": 5.4}, "PBEsol against r²SCAN+rVV10": {"on_each_member's_sign": {"agree": 3, "disagree": 0}, "on_each_pair's_order": {"agree": 3, "disagree": 0}, "mean_difference": 0.162, "mean_absolute_difference_as_percent_of_the_mean_size": 11.2, "mean_absolute_difference_in_changes_between_members_as_percent_of_their_mean_size": 6.9}, "LDA against r²SCAN+rVV10": {"on_each_member's_sign": {"agree": 3, "disagree": 0}, "on_each_pair's_order": {"agree": 3, "disagree": 0}, "mean_difference": -0.206, "mean_absolute_difference_as_percent_of_the_mean_size": 14.3, "mean_absolute_difference_in_changes_between_members_as_percent_of_their_mean_size": 10.0}, "one-shot HSE06 against r²SCAN+rVV10": {"on_each_member's_sign": {"agree": 3, "disagree": 0}, "on_each_pair's_order": {"agree": 3, "disagree": 0}, "mean_difference": 0.297, "mean_absolute_difference_as_percent_of_the_mean_size": 20.6, "mean_absolute_difference_in_changes_between_members_as_percent_of_their_mean_size": 24.6}}}, {"quantity": "the mean surface stress, in N/m", "methods_and_checks": ["Single points, in VASP unless another code is named, on r²SCAN+rVV10 structures that the learned potential PET-MAD searched, at 0 K with static nuclei. One-shot HSE06 is HSE06's energy and levels on r²SCAN+rVV10's orbitals, without self-consistency. It hasn't been checked against measurements. A search with twice the effort, from another seed, found a lower form, by over 0.02 J/m², in 3 of 34 films with an ending or moved ions that keep their phase. The largest gain was 0.09 J/m², or 8% of their mean surface energy. The records give the forms so found, but a film with no such start may have missed as much."], "members": [{"member": "HfO2", "note": "The bare film that its change counts from is only metastable, 0.27 J/m² over one that has left the phase, in r²SCAN+rVV10. Some of its molecules are on no cation, and its levels depend on how those are turned, so they aren't compared.", "r²SCAN+rVV10": 0.12}, {"member": "ZrO2", "note": "A film that we count as having left this phase is 0.17 J/m² lower in r²SCAN+rVV10. ZrO2's free Pbcn crystal isn't quite a minimum in r²SCAN+rVV10. Any faces with which it leaves its phase are passed over, so its faces needn't be those that it has at other thicknesses. The bare film that its change counts from is only metastable, 0.29 J/m² over one that has left the phase, in r²SCAN+rVV10. Some of its molecules are on no cation, and its levels depend on how those are turned, so they aren't compared.", "r²SCAN+rVV10": 0.4}, {"member": "Hf0.5Zr0.5O2", "note": "A film that we count as having left this phase is 0.14 J/m² lower in r²SCAN+rVV10. Any faces with which it leaves its phase are passed over, so its faces needn't be those that it has at other thicknesses. The bare film that its change counts from is only metastable, 0.29 J/m² over one that has left the phase, in r²SCAN+rVV10. Some of its molecules are on no cation, and its levels depend on how those are turned, so they aren't compared.", "r²SCAN+rVV10": 0.25}]}]}